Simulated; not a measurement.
{"formula": "CdS", "space_group": "F-43m", "property": "shifts of the vibrations at Γ with pressure", "method": {"name": "harmonic modes at Γ, from force constants by perturbation theory in r²SCAN, in cells with 2% less and more volume, with the shape and atoms relaxed", "program": "The DFT code, with our own scripts for the modes and their slopes", "known_error": "In our tests on 14 insulators without moments, half of 62 measured slopes, all under 10 cm⁻¹ per GPa, were met within 0.4, and nine in ten within 1.1."}, "notes": ["A Grüneisen parameter is −d ln ν/d ln V, and a slope is that times the frequency over the bulk modulus, both at zero pressure and 0 K.", "Polar modes are taken at their transverse frequencies.", "In our tests, two codes' Grüneisen parameters differed by up to 0.15 for lines above 170 cm⁻¹, and mostly by up to 0.4 for those from 90 to 150, and none under 90 was compared.", "The remaining notes are on the crystal's structure and ground state.", "The gap in r²SCAN is typically 20 to 30% too narrow, by our tests."], "values": {"highest_mode_slope_cm-1_per_GPa": 6.9, "highest_mode_gruneisen_parameter": 1.84, "least_gruneisen_parameter_of_modes_from_50_cm-1": 1.84, "modes": [{"frequency_cm-1": 228, "symmetry": "T2", "allowed_in": "Raman and infrared", "gruneisen_parameter": 1.84, "slope_cm-1_per_GPa": 6.9, "kinetic_energy_and_motion": "S 78%, Cd 22%"}], "bulk_modulus_GPa": 61}, "measured": ["Measured on CdS (P63mc): bulk modulus 62 GPa.", "Measured on CdS (greenockite, P63mc): bulk modulus 60.7 GPa (single crystal, 298 K, adiabatic, constant electric field)."], "structure": {"cell": {"a": 5.878}, "sites": [["Cd", "4a", 0, 0, 0], ["S", "4c", 0.25, 0.25, 0.25]], "relaxed_in": "r²SCAN", "starting_structure": "a measured one from the Crystallography Open Database"}, "ground_state": {"method": "r²SCAN", "program": "dft", "energy_above_hull_meV_per_atom": 0, "magnetic_order": "none"}, "notes_on_the_results": {"notes": ["A separate calculation of its harmonic spectrum, by frozen waves, found no imaginary mode at its own wavevectors."]}, "run_times": {"this_property": ["r²SCAN relaxation in a fixed cell, 3 runs (2 atoms, 9×9×9 k-mesh, 1 step): 5 to 6 s each on 4 vCPUs (AMD EPYC), summing to 16 s.", "r²SCAN DFPT Γ-point phonons with their ground state, 3 runs (2 atoms, 7×7×7 k-mesh): 5 to 7 s each on 4 vCPUs (AMD EPYC), summing to 18 s.", "Together these used 2.3 vCPU-minutes."]}}